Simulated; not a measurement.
{"formula": "SrV2(PO4)2·2H2O", "space_group": "C2/m", "property": "magnetic ground state among collinear orders", "method": {"name": "r²SCAN+U (U = 1 eV on V)", "program": "dft", "known_error": "On oxides and halides with a U in our tests, it told rightly whether a magnet has a net moment or is an antiferromagnet in 158 of 184, missed measured ordered moments by 0.3 μB on average, and gave an order to 10 of 11 that really have none. Its competing phases and elements may have used any of our builds. Put on one zero, their energies agreed within 0.13 meV per atom in nine of ten, but about one magnetic run in fifty ended in another state."}, "notes": ["The moments are spins alone, and a site's is that within a sphere whose radius is about 0.4 of its atom's shortest bond.", "In our tests on oxides, the gap in r²SCAN with a U missed measured ones by 0.5 eV on average, and was about as often too wide as too narrow."], "caution": "Some of these results are doubtful; see the notes after them.", "structure": {"cell": {"a": 9.052, "b": 6.045, "c": 7.578, "beta": 114.53}, "sites": [["Sr", "2a", 0, 0, 0], ["V", "4f", 0.25, 0.25, 0.5], ["H", "4i", 0.0733, 0, 0.6425], ["H", "4i", 0.2498, 0, 0.7976], ["P", "4i", 0.4117, 0, 0.2168], ["O", "4i", 0.1823, 0, 0.6486], ["O", "4i", 0.2911, 0, 1.0045], ["O", "4i", 0.3058, 0, 0.3364], ["O", "8j", 0.0189, 0.2901, 0.2644]], "relaxed_in": "r²SCAN+U (U = 1 eV on V)", "starting_structure": "a calculated one from the Open Quantum Materials Database"}, "values": {"magnetic_order": "antiferromagnetic", "kind_of_order_is_decided_in_this_method": true, "net_moment_μB_per_formula_unit": 0.0, "site_moments_μB": {"V": [2.23, -2.23]}, "list_of_orders": [{"order": "spins opposed in all of the V–V pairs at 3.11 Å, all at 4.48 Å and none at 6.98 Å", "energy_meV_per_magnetic_atom": -74}, {"order": "the ground state's order (spins opposed in all of the V–V pairs at 3.11 Å, all at 4.48 Å and all at 6.98 Å)", "energy_meV_per_magnetic_atom": -74}, {"order": "spins opposed in all of the V–V pairs at 3.11 Å, none at 4.48 Å and all at 6.98 Å", "energy_meV_per_magnetic_atom": -73}, {"order": "spins opposed in all of the V–V pairs at 3.11 Å, none at 4.48 Å and none at 6.98 Å", "energy_meV_per_magnetic_atom": -73}, {"order": "parallel spins", "energy_meV_per_magnetic_atom": 0}]}, "ground_state": {"method": "r²SCAN+U", "program": "dft", "energy_above_hull_meV_per_atom": 25}, "notes_on_the_results": {"notes": ["By their coarse meshes of k-points, the list's energies can be several meV off.", "Spins are opposed in all of the V–V pairs at 3.02 Å. The spins form alternating (110) layers, 2.4 Å apart.", "This is the lowest state found from ten collinear starts. The list's distances and energies, per V, are from rougher runs with fewer k-points, on the structure relaxed from parallel spins. With the two compared states relaxed and with the full k-points, this state lies 92 meV per V below parallel spins. The list leaves out further states, from −38 up."]}}